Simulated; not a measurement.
{"formula": "HfNBr", "space_group": "R-3m", "property": "Seebeck coefficient against doping and temperature", "of": {"carriers": "holes"}, "method": {"name": "Boltzmann equation at a constant relaxation time, on r²SCAN's bands with spin–orbit coupling and without rVV10", "program": "The DFT code and BoltzTraP2 26.3.1", "known_error": "In our only tests with gaps over 1 eV in r²SCAN, on three oxides and TiCoSb, whose gaps reach 2.2 eV, it fell short of all 14 measured coefficients, typically by a third. Our checks add no k-points between the lines that a note describes, so a value can occasionally be off by several times what they show, above all where many bands cross near an edge, as in a supercell."}, "notes": ["Each mass is that of one parabolic band with as many holes and the same conductivity or Seebeck coefficient.", "The values without an axis are for grains of all orientations side by side.", "While one sign of carrier conducts, the coefficient depends on how the relaxation time changes with energy, and not on its length. The second set of values has scattering in proportion to the density of states, which in doped crystals missed measurements by more, nearly always falling short, and sometimes had the wrong sign.", "The highest power factor is sought among the dopings of 10¹⁷ to 10²¹ per cm³ that give the coefficient the carriers' own sign, and leave the Fermi level within 0.5 eV of the gap.", "Doping only moves the Fermi level in the static crystal's bands, which is crude at 10²¹ per cm³. Phonon drag and polarons are left out, and whether the crystal can be so doped or so heated isn't calculated.", "The remaining notes are on the crystal's structure and ground state.", "The gap in r²SCAN+rVV10 is typically 20 to 30% too narrow, by our tests."], "structure": {"cell": {"a": 3.603, "c": 29.341}, "sites": [["Hf", "6c", 0, 0, 0.2107], ["N", "6c", 0, 0, 0.1373], ["Br", "6c", 0, 0, 0.3887]], "relaxed_in": "r²SCAN+rVV10", "starting_structure": "a calculated one from the Materials Project"}, "values": {"net_doping_per_cm3": [1e+18, 1e+19, 1e+20, 1e+21], "seebeck_coefficient_microvolt_per_K": {"300 K": [519, 322, 140, 35], "600 K": [606, 409, 217, 69], "900 K": [659, 461, 267, 100]}, "seebeck_coefficient_with_scattering_by_density_of_states_microvolt_per_K": {"300 K": [478, 282, 102, 1], "600 K": [555, 357, 165, 31], "900 K": [604, 406, 212, 58]}, "seebeck_coefficient_by_axis_microvolt_per_K": {"a": {"300 K": [542, 344, 160, 56], "600 K": [639, 441, 249, 95], "900 K": [695, 497, 301, 125]}, "c": {"300 K": [505, 308, 125, -12], "600 K": [577, 379, 184, 0], "900 K": [614, 415, 218, 23]}}, "conductivity_over_relaxation_time_1e18_per_ohm_m_s": {"300 K": [0.027, 0.27, 2.6, 17], "600 K": [0.023, 0.23, 2.2, 16], "900 K": [0.02, 0.2, 1.9, 15]}, "conductivity_over_relaxation_time_by_axis_1e18_per_ohm_m_s": {"a": {"300 K": [0.016, 0.16, 1.7, 18], "600 K": [0.017, 0.17, 1.7, 17], "900 K": [0.017, 0.17, 1.7, 17]}, "c": {"300 K": [0.049, 0.49, 4.3, 16], "600 K": [0.037, 0.36, 3.3, 13], "900 K": [0.026, 0.26, 2.4, 11]}}, "undoped_seebeck_coefficient_microvolt_per_K": {"900 K": -318}, "undoped_seebeck_coefficient_with_scattering_by_density_of_states_microvolt_per_K": {"900 K": -183}, "undoped_seebeck_coefficient_by_axis_microvolt_per_K": {"a": {"900 K": -641}, "c": {"900 K": 1228}}, "undoped_conductivity_over_relaxation_time_1e18_per_ohm_m_s": {"900 K": 2e-05}, "undoped_conductivity_over_relaxation_time_by_axis_1e18_per_ohm_m_s": {"a": {"900 K": 2.5e-05}, "c": {"900 K": 1.1e-05}}, "undoped_carriers_of_each_sign_per_cm3": {"900 K": 390000000000000.0}, "fermi_level_below_the_valence_band_top_eV": {"300 K": [-0.09, -0.03, 0.05, 0.24], "600 K": [-0.24, -0.12, 0.01, 0.23], "900 K": [-0.42, -0.24, -0.05, 0.21]}, "conductivity_mass_in_electron_masses": {"300 K": [1.1, 1.1, 1.1, 1.7], "600 K": [1.2, 1.2, 1.3, 1.8], "900 K": [1.4, 1.4, 1.5, 1.9]}, "seebeck_mass_in_electron_masses": {"300 K": [1.2, 1.2, 1.2, 1.2], "600 K": [1.2, 1.2, 1.2, 1.2], "900 K": [1.2, 1.2, 1.2, 1.2]}, "highest_power_factor_over_relaxation_time_1e10_W_per_m_K2_s": {"300 K": 5.0, "600 K": 12, "900 K": 18}, "doping_at_that_power_factor_per_cm3": {"300 K": 9e+19, "600 K": 2e+20, "900 K": 4e+20}, "seebeck_coefficient_at_that_power_factor_microvolt_per_K": {"300 K": 146, "600 K": 157, "900 K": 165}, "gap_of_these_bands_eV": 2.1}, "ground_state": {"method": "r²SCAN+rVV10", "program": "dft", "energy_above_hull_meV_per_atom": 0, "magnetic_order": "none"}, "notes_on_the_results": {"notes": ["The bands have a gap of 2.10 eV, against a gap of 2.13 eV without spin–orbit coupling.", "Within 0.3 eV of their top, the valence bands have maxima at Γ (one valley).", "The sums count the calculated bands' states within 1.2 eV of the band edges, with BoltzTraP2's limit on the Fermi function's argument (fd._FD_XMAX) set to 60. For the second set, our script finds the mean squared velocity at each energy in bins of 0.005 meV, on up to eight randomly shifted k-meshes.", "BoltzTraP2 interpolated the bands from 356 k-points that symmetry leaves distinct, and misses further points near the edges by about 1 meV. The crystal's lattice planes lie up to 9.8 Å apart, so each k-point near a band edge was put on a line of 12 across the zone, at right angles to those planes. As a check, the sums were repeated with lines of half as many, and with a Fourier series that is smoother from one line to the next, each time with other random shifts. That changes the given tables of Seebeck coefficients and conductivities by 1% or less, with a coefficient's size taken as at least 86 μV/K and at most 500.", "The undoped values hang on the gap, and the coefficient above all on the assumption that electrons and holes have the same relaxation time. At 900 K they hold only for a perfect crystal, since a real one's defects can outnumber so few carriers. At 300 and 600 K so few carriers cross the gap that they aren't given."]}, "run_times": {"this_property": ["r²SCAN single point, 2 runs (6 atoms): 5 s (100 k-points) and 8 s (432 k-points) on 4 vCPUs (AMD EPYC).", "r²SCAN single point with band energies, 2 runs (6 atoms, 100 k-points): 6 s (bands at 33 k-points) and 7 s (bands at 81 k-points) on 4 vCPUs (AMD EPYC).", "r²SCAN+SOC single point with band energies, 2 runs (6 atoms, 100 k-points): 7 s (bands at 49 k-points) and 27 s (bands at 108 k-points) on 16 vCPUs (Intel Xeon).", "r²SCAN+SOC single point with band energies (6 atoms, 100 k-points, bands at 19 k-points): 27 s on 4 vCPUs (Intel Xeon).", "r²SCAN+SOC single point with band energies (6 atoms, 100 k-points, bands at 226 k-points): 44 s on 4 vCPUs (Intel Xeon).", "BoltzTraP2, band interpolation and Boltzmann transport, 3 runs (6 atoms, 6 bands): from 12 s (227 irreducible k-points) to 19 s (356 irreducible k-points) on 4 vCPUs (AMD EPYC), summing to 44 s.", "BoltzTraP2, band interpolation and search for valleys (6 atoms, 6 bands, 136 irreducible k-points): 4 s on 4 vCPUs (AMD EPYC).", "Together these used 19 vCPU-minutes."]}}